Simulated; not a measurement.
{"formula": "Ta3Mo13", "space_group": "Amm2", "property": "relaxed structure and formation energy", "method": {"name": "r²SCAN", "program": "dft", "known_error": "On alloys and other crystals with few anions or none in our tests, it missed measured formation enthalpies by 0.05 eV per atom and volumes by 1.5% on average. Its competing phases and elements may have used any of our builds. Put on one zero, their energies agreed within 0.13 meV per atom in nine of ten, but about one magnetic run in fifty ended in another state."}, "notes": ["A learned potential took the relaxation's first steps, and DFT finished it. No distortion of lower symmetry was looked for, except any that an order of spins or orbitals brings, so the crystal may be unstable against one.", "The values with spin–orbit coupling rest on a further run, with no atom moved. All the others leave it out.", "The hull is built from a list of measured and predicted phases of these elements, in the same method. Most of those were relaxed by a learned potential and then loosely by DFT, which in a few left the potential's cell as it was.", "In our tests the cohesive energies of 22 transition metals missed by 0.4 eV per atom on average, and a compound carries its elements' errors in proportion.", "The states at the Fermi level are averaged over about 0.1 eV.", "A label such as Ta1 counts that element's sites, in the structure's order.", "The formation energy is relative to bcc Ta and bcc Mo."], "structure": {"cell": {"a": 6.354, "b": 8.971, "c": 8.997}, "sites": [["Ta", "2a", 0, 0, 0], ["Ta", "4c", 0.2519, 0, 0.2568], ["Mo", "2a", 0, 0, 0.508], ["Mo", "2b", 0.5, 0, 0.0025], ["Mo", "2b", 0.5, 0, 0.5082], ["Mo", "4c", 0.2516, 0, 0.7527], ["Mo", "4d", 0, 0.2478, 0.7547], ["Mo", "4e", 0.5, 0.2471, 0.755], ["Mo", "8f", 0.2514, 0.2489, 0.5046]], "relaxed_in": "r²SCAN", "before_relaxation": {"source": "a calculated one from the Alexandria database", "space_group": "Amm2", "cell": {"a": 6.376, "b": 9.012, "c": 9.037}, "sites": [["Ta", "2a", 0, 0, 0], ["Ta", "4c", 0.2516, 0, 0.2566], ["Mo", "2a", 0, 0, 0.5075], ["Mo", "2b", 0.5, 0, 0.0029], ["Mo", "2b", 0.5, 0, 0.5077], ["Mo", "4c", 0.2514, 0, 0.7528], ["Mo", "4d", 0, 0.2483, 0.7544], ["Mo", "4e", 0.5, 0.2474, 0.7549], ["Mo", "8f", 0.2511, 0.2492, 0.5045]]}}, "values": {"formation_energy_eV_per_atom": -0.09, "energy_above_hull_meV_per_atom": 18, "cohesive_energy_eV_per_atom": 6.16, "band_gap_eV": 0.0, "states_at_fermi_level_per_eV_per_atom": 0.48, "unenhanced_sommerfeld_coefficient_mJ_per_K2_per_mol_of_atoms": 1.14, "density_g_per_cm3": 11.59, "volume_Å3_per_atom": 16.03, "magnetic_order": "none", "formation_energy_with_spin_orbit_eV_per_atom": -0.093, "band_gap_with_spin_orbit_eV": 0.0, "states_at_fermi_level_with_spin_orbit_per_eV_per_atom": 0.48, "dimensions_of_bonding": 3, "is_polar": true, "nearest_neighbours_Å": {"Mo–Mo": 2.71, "Ta–Mo": 2.74}, "neighbours": {"Ta1": "12 Mo (6 at 2.74 to 2.76 and 6 at 3.13 to 3.22 Å) and 2 Ta at 2.81 Å", "Ta2": "11 Mo (7 at 2.76 to 2.78 and 4 at 3.16 to 3.20 Å) and 3 Ta (1 at 2.81, 1 at 3.15 and 1 at 3.20 Å)", "Mo1, Mo3 and Mo6": "12 Mo (6 at 2.71 to 2.75 and 6 at 3.14 to 3.21 Å) and 2 Ta at 2.76 to 2.77 Å", "Mo2 and Mo5": "10 Mo (6 at 2.74 to 2.76 and 4 at 3.14 to 3.21 Å) and 4 Ta (2 at 2.77 to 2.78 and 2 at 3.13 to 3.22 Å)", "Mo4": "13 Mo (7 at 2.71 to 2.75 and 6 at 3.16 to 3.20 Å) and 1 Ta at 2.74 Å", "Mo7": "11 Mo (7 at 2.74 to 2.76 and 4 at 3.16 to 3.20 Å) and 3 Ta (1 at 2.76, 1 at 3.16 and 1 at 3.20 Å)"}, "lowest_mixture_of_other_formulas": [{"formula": "TaMo4", "space_group": "I4/mmm", "share_of_atoms": 0.75, "formation_energy_eV_per_atom": -0.115, "structure_is_from": "Alexandria"}, {"formula": "Ta3Mo17", "space_group": "C2/m", "share_of_atoms": 0.25, "formation_energy_eV_per_atom": -0.086, "structure_is_from": "our own calculations"}], "energy_above_that_mixture_meV_per_atom": 18}, "notes_on_the_results": {"notes": ["Another structure of this formula, one from Alexandria in space group Amm2 too but with its atoms arranged differently, lies 8 meV per atom below the crystal. That structure has a formation energy of −0.098 eV per atom and 16.0 Å³ per atom, and is listed with 16 atoms in its primitive cell. On its own mesh of k-points, that structure's gap is zero in r²SCAN.", "No lower state came from starting with parallel spins."]}, "run_times": {"relaxation_and_ground_state": ["The learned potential PET-MAD, first guess at the structure, which DFT may not use (16 atoms): 13 s on 4 vCPUs (Intel Xeon).", "r²SCAN single point, 2 runs (16 atoms): 23 s (32 k-points, spin-polarised) and 34 s (128 k-points, light settings) on 4 vCPUs (Intel Xeon).", "r²SCAN single point, 3 runs (16 atoms): from 15 s (128 k-points, spin-polarised, light settings) to 32 s (360 k-points) on 16 vCPUs (Intel Xeon), summing to 75 s.", "r²SCAN relaxation, 2 runs (16 atoms, 5 steps): 26 s (144 k-points) and 69 s (360 k-points) on 16 vCPUs (Intel Xeon).", "r²SCAN single point with band energies (16 atoms, 180 k-points, bands at 154 k-points): 44 s on 16 vCPUs (Intel Xeon).", "r²SCAN single point with density of states (16 atoms, 108 k-points, 864-point k-mesh for the density of states): 36 s on 16 vCPUs (Intel Xeon).", "r²SCAN+SOC single point with density of states (16 atoms, 108 k-points, 864-point k-mesh for the density of states): 2.5 min on 16 vCPUs (Intel Xeon).", "Together these used 1.9 vCPU-hours."]}}